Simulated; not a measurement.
{"material": "amorphous SiO₂/largely crystalline HfO₂ with an oxide layer of 75% Ho and 25% Nb", "family": "dipole layers between amorphous silica and largely crystalline hafnia", "design": {"dopant": "Nb", "codopant": "Ho", "share": 75}, "added_cations_1e14_per_cm2": {"Ho": 5.44, "Nb": 1.81}, "method": "Learned potentials made this structure. NEP89 quenched the two films, and PET-MAD relaxed them, and then, with every mass set to 25 u, melted the middle of the stack at 5000 K, held it at 3200 K for 4.5 ps, cooled it to 1400 K in 9 ps and then to 100 K, and relaxed it. r²SCAN in our DFT code at 500 eV (PAW, Γ point, dipole correction) then relaxed it for up to 12 steps, towards 0.12 eV/Å. Atoms tagged 0 stayed where the potentials put them, and those tagged 2 moved as one body. The undoped stacks' and crystalline oxides' values were calculated beforehand in our DFT code, with the same PAW files. A threshold shift is the vacuum step of a blank, which is the same stack with a layer of HfO₂, less this stack's. The learned potential is poor for open 4f shells, so it melted Y in place of Ho, and only the DFT relaxation tells the two apart. There Ho is trivalent, with its 4f electrons held in the core, so their levels are left out of the gap.", "check_against_measurements": "This method missed its check: for six elements, differences between mean shifts were 0.32 V off, where 0.25 was allowed and predicting no change gives 0.44. That supports a large change's direction, and not its size. The other quantities are unchecked. No measured shift was compared for Ho. No measured shift was compared for Nb.", "limits": "There is no silicon channel, gate metal or fixed charge, and the layer was put at the interface by hand. The potentials have no explicit long-range electrostatics. PET-MAD's energies favour large dipoles more than r²SCAN's do, so it probably exaggerates differences between layers. The slab's free faces can set its gap. The melt's height is fixed by an assumed volume for each oxide, which the added thickness mostly repeats.", "note": "This is one small glass. Its step scatters from glass to glass by 0.6 to 1.2 V, depending on the layer, so only the mean of many is a prediction. A state's shares are as our DFT code divides it among the atoms, and another division would give other shares.", "caution": "Some of these results are doubtful; see the notes after them.", "zero_of_the_shifts": "The blank only adds HfO₂ to HfO₂, which should shift nothing, yet its vacuum step lies 0.26 ± 0.05 V from that of the stack with no layer, for an unknown cause. So the zero of these shifts is unsure by about that much, and those from the blank were mostly more negative than the measured ones.", "threshold_shift_of_all_cells_V": {"mean": -0.393, "standard_error": 0.077, "cells": 127, "mean_from_the_stack_with_no_layer": -0.137}, "r2SCAN": {"vacuum_step_hafnia_less_silica_eV": -1.016, "slab_gap_eV": 3.362, "highest_filled_state_shares": {"O": 0.96, "Si": 0.0, "Hf": 0.04, "Nb": 0.0, "Ho": 0.0}, "lowest_empty_state_shares": {"O": 0.34, "Si": 0.01, "Hf": 0.03, "Nb": 0.59, "Ho": 0.03}, "threshold_shift_V": -1.37, "largest_force_left_eV_per_angstrom": 0.226, "dopants": {"Ho": {"effective_coordination_number": 4.83, "oxygen_bond_angstrom": 2.212, "share_of_its_oxygens_on_Si": 0.54, "share_of_its_oxygens_on_Hf": 0.38}, "Nb": {"effective_coordination_number": 5.47, "oxygen_bond_angstrom": 1.973, "share_of_its_oxygens_on_Si": 0.42, "share_of_its_oxygens_on_Hf": 0.5}}, "Si_O_Si_bridges": 41, "oxygens_on_one_Si": 14, "O_O_bonds": 0}, "structure_from_the_learned_potentials": {"cell_angstrom": [10.5, 10.5, 29.0], "elements": "O Si Si Si O O O Si O O O Si Si O Si O Si Si Si O Si O O Si O O O Si Si O O O O O Si O O Si O O Si O O O O Si O O Si O O O O Si O Si O O O Si Si O O Si O O O O O O O O Hf O O Hf O O O O Hf O O Hf Hf O Hf O O O Hf O Hf O O O O O Hf O Hf O O O Hf O O Hf O O Hf Hf O O Hf O O O O Hf Hf O O O O Hf O Hf O O Hf O O O Hf O O O Hf O Hf O O Hf Nb O O O O O O O O Ho O Ho Ho Ho O O Nb O Ho Ho O O", "tags": "1110001111100100011011100101100111000101100000110010101100000111001000012121221112122112221111122121211122121111212222112211112222121122222211211111111111111111111111", "positions_angstrom": [[6.406, 2.538, 10.075], [5.038, 3.151, 10.76], [6.503, 7.22, 9.021], [1.159, 3.825, 5.837], [6.919, 7.622, 5.853], [6.469, 1.469, 6.074], [9.771, 4.584, 9.851], [8.723, 5.59, 10.644], [1.764, 10.251, 13.333], [5.751, 0.116, 9.759], [1.185, 7.85, 12.243], [8.874, 3.632, 6.163], [10.361, 4.846, 8.338], [7.879, 4.524, 17.931], [3.841, 4.795, 5.641], [1.033, 4.197, 7.424], [7.846, 0.888, 6.752], [7.016, 1.06, 9.765], [4.633, 9.507, 9.852], [4.77, 3.497, 5.242], [6.744, 4.525, 12.719], [10.131, 0.994, 9.997], [0.573, 5.998, 15.635], [8.081, 8.376, 6.737], [1.217, 0.791, 8.074], [9.503, 6.853, 11.294], [1.856, 8.238, 7.255], [7.667, 4.305, 16.331], [0.611, 10.422, 9.296], [8.982, 2.022, 6.456], [10.392, 9.069, 8.706], [7.242, 3.058, 13.35], [5.298, 0.317, 13.489], [5.362, 8.051, 9.824], [2.26, 1.358, 6.971], [3.602, 4.779, 7.24], [3.718, 9.927, 8.464], [9.478, 0.911, 11.474], [2.317, 4.683, 5.049], [7.905, 0.742, 11.109], [1.067, 9.458, 12.101], [7.567, 8.204, 8.296], [1.594, 2.268, 5.822], [10.159, 4.002, 5.211], [4.715, 6.122, 5.319], [6.066, 3.047, 6.125], [5.502, 4.327, 11.752], [6.55, 8.742, 12.393], [0.318, 7.854, 7.73], [0.245, 6.421, 8.504], [1.527, 9.933, 10.588], [8.157, 9.908, 6.196], [9.922, 2.044, 12.482], [4.162, 3.597, 8.182], [8.19, 4.71, 11.918], [5.09, 9.244, 12.791], [7.372, 3.883, 5.601], [3.384, 2.216, 7.784], [7.768, 0.681, 8.337], [3.17, 9.232, 7.088], [5.41, 7.195, 6.329], [4.137, 4.0, 9.7], [7.396, 6.132, 9.851], [0.023, 6.746, 12.597], [5.585, 6.609, 7.844], [2.811, 0.039, 6.195], [4.12, 9.556, 11.448], [9.612, 7.793, 6.609], [8.996, 4.578, 7.485], [4.389, 8.449, 6.397], [5.712, 3.369, 7.697], [4.422, 8.359, 13.94], [4.197, 10.494, 23.523], [6.484, 5.712, 13.706], [5.669, 10.495, 22.138], [2.824, 10.408, 19.708], [2.904, 8.752, 23.895], [8.189, 6.993, 21.943], [7.881, 2.795, 15.706], [6.112, 4.839, 16.275], [8.637, 0.895, 16.632], [8.192, 3.494, 21.945], [6.868, 9.066, 20.322], [4.197, 3.494, 23.525], [6.781, 5.247, 22.429], [7.07, 7.126, 18.717], [1.887, 5.618, 16.946], [5.664, 6.996, 22.136], [0.098, 1.744, 23.946], [0.097, 8.746, 23.948], [5.95, 1.613, 18.417], [9.713, 4.891, 19.824], [8.285, 3.415, 19.736], [6.951, 1.67, 20.287], [1.702, 5.29, 20.349], [2.943, 10.495, 21.937], [5.345, 8.743, 23.951], [1.571, 8.789, 20.225], [9.449, 3.494, 23.526], [4.098, 8.595, 19.809], [1.53, 5.249, 22.424], [5.137, 3.389, 18.284], [1.667, 3.846, 17.83], [1.866, 7.217, 18.12], [1.534, 1.746, 22.422], [0.413, 6.998, 22.133], [4.229, 5.728, 19.3], [6.784, 1.744, 22.431], [7.775, 7.818, 15.509], [9.883, 2.27, 19.879], [5.725, 8.728, 18.631], [8.649, 6.644, 19.816], [5.669, 3.496, 22.138], [7.036, 5.14, 20.249], [1.533, 8.747, 22.421], [0.418, 10.496, 22.132], [0.095, 5.246, 23.948], [5.342, 5.246, 23.951], [9.423, 8.583, 19.927], [0.993, 3.483, 19.7], [9.447, 6.995, 23.525], [8.195, 10.488, 21.945], [7.978, 2.035, 18.142], [4.542, 0.272, 18.72], [7.047, 10.204, 18.027], [8.32, 10.38, 19.782], [2.941, 3.497, 21.941], [9.452, 10.492, 23.524], [8.155, 5.247, 23.899], [8.158, 1.747, 23.9], [0.335, 8.733, 18.392], [2.901, 5.251, 23.895], [9.625, 7.004, 17.879], [1.968, 1.725, 20.195], [6.782, 8.745, 22.428], [2.937, 7.004, 21.939], [0.416, 3.497, 22.133], [2.905, 1.748, 23.894], [4.194, 6.997, 23.524], [5.345, 1.744, 23.951], [2.881, 6.95, 19.887], [9.631, 10.39, 18.154], [8.155, 8.744, 23.901], [5.888, 5.476, 18.34], [9.48, 7.118, 15.922], [4.051, 2.1, 11.404], [1.854, 10.117, 17.943], [9.926, 9.926, 12.171], [0.33, 5.218, 12.912], [8.724, 5.162, 15.475], [10.26, 1.408, 15.746], [0.025, 8.752, 16.209], [3.489, 5.316, 15.894], [3.334, 1.35, 13.196], [5.688, 1.57, 16.317], [1.39, 0.094, 15.749], [3.998, 3.176, 16.25], [5.27, 6.735, 15.146], [4.82, 2.814, 14.214], [9.718, 7.446, 13.847], [6.332, 1.739, 14.517], [7.718, 0.296, 14.848], [9.551, 3.706, 13.747], [8.194, 9.003, 13.599], [5.136, 7.336, 17.275], [2.72, 1.69, 15.317]]}, "structure_after_r2SCAN": {"cell_angstrom": [10.5, 10.5, 29.0], "elements": "O Si Si Si O O O Si O O O Si Si O Si O Si Si Si O Si O O Si O O O Si Si O O O O O Si O O Si O O Si O O O O Si O O Si O O O O Si O Si O O O Si Si O O Si O O O O O O O O Hf O O Hf O O O O Hf O O Hf Hf O Hf O O O Hf O Hf O O O O O Hf O Hf O O O Hf O O Hf O O Hf Hf O O Hf O O O O Hf Hf O O O O Hf O Hf O O Hf O O O Hf O O O Hf O Hf O O Hf Nb O O O O O O O O Ho O Ho Ho Ho O O Nb O Ho Ho O O", "tags": "1110001111100100011011100101100111000101100000110010101100000111001000012121221112122112221111122121211122121111212222112211112222121122222211211111111111111111111111", "positions_angstrom": [[6.443, 2.517, 10.074], [5.055, 3.11, 10.747], [6.497, 7.22, 9.011], [1.159, 3.825, 5.837], [6.919, 7.622, 5.853], [6.469, 1.469, 6.074], [9.744, 4.555, 9.826], [8.691, 5.573, 10.577], [1.836, 10.036, 13.241], [5.754, 0.091, 9.777], [1.271, 7.763, 11.975], [8.874, 3.632, 6.163], [10.361, 4.846, 8.338], [8.031, 4.028, 17.663], [3.841, 4.795, 5.641], [1.033, 4.197, 7.424], [7.846, 0.888, 6.752], [7.025, 1.028, 9.773], [4.625, 9.49, 9.843], [4.77, 3.497, 5.242], [6.772, 4.473, 12.704], [10.132, 0.982, 10.004], [0.49, 5.13, 15.229], [8.081, 8.376, 6.737], [1.217, 0.791, 8.074], [9.484, 6.872, 11.143], [1.856, 8.238, 7.255], [7.727, 3.881, 16.075], [0.605, 10.429, 9.276], [8.982, 2.022, 6.456], [10.392, 9.069, 8.706], [7.284, 3.013, 13.276], [5.36, 0.049, 13.397], [5.353, 8.041, 9.796], [2.26, 1.358, 6.971], [3.602, 4.779, 7.24], [3.718, 9.927, 8.464], [9.491, 0.849, 11.484], [2.317, 4.683, 5.049], [7.916, 0.67, 11.114], [1.117, 9.373, 11.972], [7.567, 8.204, 8.296], [1.594, 2.268, 5.822], [10.159, 4.002, 5.211], [4.715, 6.122, 5.319], [6.066, 3.047, 6.125], [5.519, 4.286, 11.743], [6.545, 8.478, 12.27], [0.318, 7.854, 7.73], [0.245, 6.421, 8.504], [1.584, 9.955, 10.514], [8.157, 9.908, 6.196], [9.941, 1.971, 12.497], [4.162, 3.597, 8.182], [8.218, 4.755, 11.914], [5.116, 9.004, 12.736], [7.372, 3.883, 5.601], [3.384, 2.216, 7.784], [7.768, 0.681, 8.337], [3.17, 9.232, 7.088], [5.41, 7.195, 6.329], [4.148, 3.977, 9.704], [7.352, 6.092, 9.816], [0.16, 6.622, 12.285], [5.585, 6.609, 7.844], [2.811, 0.039, 6.195], [4.11, 9.458, 11.436], [9.612, 7.793, 6.609], [8.996, 4.578, 7.485], [4.389, 8.449, 6.397], [5.712, 3.369, 7.697], [4.406, 8.08, 13.841], [4.386, 9.91, 23.251], [6.463, 5.68, 13.666], [5.858, 9.911, 21.866], [3.014, 9.838, 19.47], [3.093, 8.167, 23.624], [8.378, 6.409, 21.672], [8.089, 2.398, 15.476], [6.126, 4.299, 16.075], [8.727, 0.353, 16.349], [8.381, 2.91, 21.673], [7.038, 8.5, 20.042], [4.386, 2.91, 23.254], [6.97, 4.663, 22.158], [7.242, 6.594, 18.432], [1.742, 4.998, 16.686], [5.853, 6.411, 21.864], [0.287, 1.16, 23.674], [0.286, 8.161, 23.677], [6.114, 1.094, 18.199], [9.903, 4.32, 19.526], [8.476, 2.848, 19.463], [7.145, 1.094, 20.023], [1.887, 4.706, 20.076], [3.132, 9.911, 21.666], [5.534, 8.159, 23.68], [1.745, 8.206, 19.963], [9.638, 2.91, 23.255], [4.251, 8.046, 19.524], [1.719, 4.665, 22.152], [5.285, 2.863, 18.144], [1.82, 3.24, 17.586], [2.011, 6.582, 17.861], [1.723, 1.162, 22.151], [0.602, 6.414, 21.862], [4.463, 5.211, 19.146], [6.973, 1.16, 22.16], [8.196, 7.819, 15.409], [10.052, 1.677, 19.623], [5.883, 8.208, 18.366], [8.817, 6.076, 19.525], [5.858, 2.911, 21.867], [7.236, 4.584, 19.984], [1.722, 8.163, 22.15], [0.607, 9.912, 21.861], [0.284, 4.662, 23.677], [5.531, 4.662, 23.68], [9.606, 7.99, 19.665], [1.165, 2.885, 19.475], [9.636, 6.411, 23.254], [8.384, 9.904, 21.674], [8.153, 1.504, 17.878], [4.698, -0.248, 18.466], [7.171, 9.696, 17.759], [8.496, 9.796, 19.496], [3.13, 2.913, 21.67], [9.64, 9.908, 23.253], [8.344, 4.663, 23.628], [8.347, 1.163, 23.629], [0.55, 8.165, 18.149], [3.09, 4.667, 23.623], [9.836, 6.41, 17.581], [2.137, 1.146, 19.948], [6.971, 8.161, 22.157], [3.126, 6.42, 21.668], [0.605, 2.913, 21.862], [3.094, 1.164, 23.623], [4.383, 6.412, 23.252], [5.534, 1.16, 23.68], [3.04, 6.375, 19.617], [9.729, 9.718, 17.823], [8.344, 8.16, 23.63], [6.054, 4.94, 18.128], [9.639, 6.724, 15.657], [4.101, 2.016, 11.356], [2.009, 9.58, 17.739], [9.975, 9.822, 12.084], [0.541, 5.097, 12.418], [8.571, 4.944, 15.211], [10.415, 0.716, 15.593], [0.512, 8.035, 15.968], [3.399, 4.802, 15.701], [3.455, 1.079, 13.092], [5.891, 1.202, 16.109], [1.624, -0.417, 15.569], [4.105, 2.732, 16.157], [4.938, 6.277, 14.974], [4.9, 2.494, 14.097], [9.877, 7.118, 13.639], [6.495, 1.507, 14.327], [7.82, -0.007, 14.47], [9.732, 3.82, 13.531], [8.284, 8.673, 13.341], [5.273, 6.838, 17.003], [2.9, 1.234, 15.247]]}, "notes_on_the_results": {"known_limit": "Where our DFT code holds a lanthanide's 4f shell in the core, it uses pslibrary's PAW files with an added f projector. That projector was set by agreement with VASP, so a repeat in VASP isn't wholly independent. "}, "run_times": ["melt and quench of 2 cells with the learned potential PET-MAD, 64 runs (166 atoms): 2,017 to 4,886 s each on 4 vCPUs (AMD EPYC, Intel Xeon).", "r²SCAN relaxation in our DFT code, 128 runs (166 atoms): 128 to 1,450 s each on 16 vCPUs (AMD EPYC, Intel Xeon).", "HSE06 single point in our DFT code, 4 runs (166 atoms): 413 to 630 s each on 16 vCPUs (AMD EPYC)."]}